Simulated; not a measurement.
{"formula": "Ge2TeSe", "space_group": "Pmc2_1", "property": "surface energy and band edges", "of": {"face": "(0 1 1)", "terminations": ["half a plane of Ge, with Te at 0.50 Å beneath it as cut", "half a plane of Ge, with Se at 0.85 Å beneath it as cut"]}, "method": {"name": "r²SCAN+rVV10 on a slab", "program": "dft"}, "notes": ["The cut leaves half of one plane on each side, and a face that ends in a whole plane can have very different values.", "The cut breaks 9.8 Ge–Te (2.89 to 3.16 Å) and 1.0 Ge–Se (2.55 Å) bonds per nm², besides 7.8 Ge–Se (3.24 Å) contacts, for the two new faces together.", "The slab's two sides differ, so its energy and stress are their means, and any pair of numbers is in the order of the terminations.", "The slab is bare and stoichiometric. A learned potential (PET-OMat) chose its cut.", "The values leave out spin–orbit coupling."], "caution": "Some of these results are doubtful; see the notes after them.", "structure": {"cell": {"a": 4.072, "b": 4.213, "c": 11.829}, "sites": [["Ge", "2a", 0, 0.0604, 0], ["Ge", "2b", 0.5, 0.4622, 0.2355], ["Te", "2a", 0, 0.0589, 0.7636], ["Se", "2b", 0.5, 0.4644, 0.0196]], "relaxed_in": "r²SCAN+rVV10", "starting_structure": "a calculated one from the Alexandria database", "slab": {"atoms": 80, "thickness_A": 19.8, "surface_cell": {"a": 8.14, "b": 12.56, "gamma": 90.0}}}, "values": {"mean_surface_energy_J_per_m2": null, "ionisation_energy_eV": null, "electron_affinity_eV": null}, "ground_state": {"method": "r²SCAN+rVV10", "program": "dft", "energy_above_hull_meV_per_atom": 66, "magnetic_order": "none"}, "notes_on_the_results": {"notes": ["As cut, the slab seems to have an electric field inside, from a polar cut or from charge that passes between its sides, and it wasn't relaxed. Another termination of this face needn't have one. Such a field tilts a slab's levels, and makes its energy depend on its thickness. So its figures are unreliable, and none is given as a value.", "The remaining notes are on the crystal's structure and ground state.", "In r²SCAN+rVV10, a gap as narrow as this crystal's is often half the real one, or less."], "on_the_method": {"known_error": "None applies, since it gives no value."}}, "run_times": {"this_property": ["The learned potential PET-OMat, first guess at the structure, which DFT may not use (8 atoms): 8 s on 4 vCPUs (AMD EPYC).", "The learned potential PET-OMat, screening and relaxations of candidate slabs, 5 runs (at most 128 atoms): from 23 s (1 face) to 3.5 min (13 faces) on 16 vCPUs (AMD EPYC), summing to 6.6 min.", "r²SCAN+rVV10 relaxation in a fixed cell, 8 runs (cell with vacuum): from 30 s (24 atoms, 12 k-points, 6 steps) to 1.8 min (40 atoms, 12 k-points, 9 steps) on 16 vCPUs (AMD EPYC), summing to 7.3 min.", "r²SCAN+rVV10 single point, 20 runs: from 11 s (16 atoms, 49 k-points, cell with vacuum) to 3.4 min (80 atoms, 35 k-points, cell with vacuum) on 16 vCPUs (AMD EPYC), summing to 14 min.", "r²SCAN+rVV10 single point, 8 runs: from 13 s (8 atoms, 147 k-points) to 39 s (24 atoms, 8 k-points, cell with vacuum) on 4 vCPUs (AMD EPYC), summing to 3.0 min.", "r²SCAN+rVV10 single point with band energies, 4 runs (cell with vacuum): from 74 s (40 atoms, 21 k-points, bands at 21 k-points) to 91 s (48 atoms, 15 k-points, bands at 18 k-points) on 16 vCPUs (AMD EPYC), summing to 5.6 min.", "r²SCAN+rVV10 single point with band energies (8 atoms, 96 k-points, bands at 1 k-point): 10 s on 4 vCPUs (AMD EPYC).", "HSE06 single point with band energies (8 atoms, 96 k-points, bands at 9 k-points): 48 s on 16 vCPUs (AMD EPYC).", "HSE06 single point, 4 runs (cell with vacuum): from 58 s (24 atoms, 8 k-points) to 2.0 min (32 atoms, 6 k-points) on 16 vCPUs (AMD EPYC), summing to 6.1 min.", "Together these used 11 vCPU-hours.", "These runs were for 7 cuts of its faces together."]}}